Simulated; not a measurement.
{"formula": "Na3PaNp2S6", "space_group": "C2/m", "property": "Mössbauer parameters", "of": {"nucleus": "237Np"}, "method": {"name": "r²SCAN", "program": "dft", "known_error": "In our tests its isomer shifts missed 6 measured ones by 6 mm/s on average, of a range of 92."}, "notes": ["The parameters are for atoms at rest. They are calculated with harder PAW data than usual. Velocities are for the γ ray of 59.54 keV. The coupling is eQVzz, for the ground level's tabulated quadrupole moment Q of +3886 mb (Stone, IAEA, INDC(NDS)-0833, 2021).", "The isomer shift is against NpAl₂, from the density at the nucleus by a straight line that is fitted to the measured shifts of 6 sites. So few sites, of which only one is in a metal, make the known error itself unsure. The one of Np(VI) was missed by 16 mm/s when it was left out of the fit. We haven't compared this nucleus's calculated couplings with measured ones.", "Spin–orbit coupling is left out, which can move the gradients at and beside Pa and Np. In our tests it moved some heavy elements' by next to nothing, and Bi's in Bi₂Se₃ by over half.", "The gradients are those of the magnetic state, whose order, uneven filling of the orbitals or slight distortion can give a site a gradient or an asymmetry that the structure's symmetry forbids.", "The remaining notes are on the crystal's structure and ground state.", "Few compounds of Pa have been made, so a missing competing phase is likelier than usual.", "A partly filled 5f shell has several states in r²SCAN, and a calculation can end in one that is up to 0.1 eV per atom above the lowest, with another gap and another ranking of the magnetic orders.", "The ground state's moments on protactinium and neptunium are the spins alone, without the orbital moments that spin–orbit coupling brings. The real moments on protactinium and neptunium, and their order, may be quite different, or they may vanish.", "r²SCAN puts the filled 5f levels of protactinium and neptunium too high and the empty ones too low, which can close a gap, and then makes its magnetic order unreliable.", "r²SCAN can give a metal moments that are too large, or that the real one lacks, and can choose the wrong order."], "values": {"sites": {"Np": {"isomer_shift_mm_per_s": 23, "quadrupole_coupling_mm_per_s": null}}}, "structure": {"cell": {"a": 7.017, "b": 12.136, "c": 7.071, "beta": 109.12}, "sites": [["Na", "2a", 0, 0, 0], ["Na", "4g", 0, 0.3328, 0], ["Pa", "2d", 0, 0.5, 0.5], ["Np", "4h", 0, 0.1682, 0.5], ["S", "4i", 0.2512, 0, 0.7336], ["S", "8j", 0.2436, 0.3369, 0.7363]], "relaxed_in": "r²SCAN", "starting_structure": "a calculated one from the Alexandria database"}, "ground_state": {"method": "r²SCAN", "program": "dft", "energy_above_hull_meV_per_atom": 22, "magnetic_order": "ferromagnetic"}, "notes_on_the_results": {"notes": ["At Np the calculation gives a quadrupole coupling eQVzz of +17.64 mm/s, from Vzz = +9.02 at 50° to its shortest bond (to S) and η = 0.37, with Vzz in 10²¹ V/m².", "No quadrupole coupling is given as a value, since the f shell may be partly filled, and this calculation can't be relied on for which of its orbitals are filled.", "No hyperfine field is given, since at Np it usually comes mostly from the 5f electrons' orbital moment, which needs spin–orbit coupling."]}, "run_times": {"this_property": ["r²SCAN single point with electric field gradients, 2 runs (12 atoms, spin-polarised, 800 eV cutoff): 9.6 min (288 k-points) and 16 min (9×9×9 k-mesh) on 16 vCPUs (Intel Xeon)."]}}